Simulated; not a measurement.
{"material": "amorphous SiO₂/largely crystalline HfO₂ with an oxide layer of 50% Dy and 50% Y", "family": "dipole layers between amorphous silica and largely crystalline hafnia", "design": {"dopant": "Dy", "codopant": "Y", "share": 50}, "added_cations_1e14_per_cm2": {"Dy": 3.63, "Y": 3.63}, "method": "Learned potentials made this structure. NEP89 quenched the two films, and PET-MAD relaxed them, and then, with every mass set to 25 u, melted the middle of the stack at 5000 K, held it at 3200 K for 4.5 ps, cooled it to 1400 K in 9 ps and then to 100 K, and relaxed it. r²SCAN in our DFT code at 500 eV (PAW, Γ point, dipole correction) then relaxed it for up to 12 steps, towards 0.12 eV/Å. Atoms tagged 0 stayed where the potentials put them, and those tagged 2 moved as one body. The undoped stacks' and crystalline oxides' values were calculated beforehand in our DFT code, with the same PAW files. A threshold shift is the vacuum step of a blank, which is the same stack with a layer of HfO₂, less this stack's. The learned potential is poor for open 4f shells, so it melted Y in place of Dy, and only the DFT relaxation tells the two apart. There Dy is trivalent, with its 4f electrons held in the core, so their levels are left out of the gap.", "check_against_measurements": "This method missed its check: for six elements, differences between mean shifts were 0.32 V off, where 0.25 was allowed and predicting no change gives 0.44. That supports a large change's direction, and not its size. The other quantities are unchecked. Measured with Dy alone, in other stacks: about −0.25 V from a 1 nm cap, of which an unknown share reached the interface (Van Elshocht et al., Journal of Vacuum Science and Technology B 27, 209, 2009). Measured with Y alone, in other stacks: −0.14 V for 0.1 nm of its oxide, and −0.22 V for 0.7 nm (Zheng et al., IEEE Transactions on Electron Devices, 2022).", "limits": "There is no silicon channel, gate metal or fixed charge, and the layer was put at the interface by hand. The potentials have no explicit long-range electrostatics. PET-MAD's energies favour large dipoles more than r²SCAN's do, so it probably exaggerates differences between layers. The slab's free faces can set its gap. The melt's height is fixed by an assumed volume for each oxide, which the added thickness mostly repeats.", "note": "This is one small glass. Its step scatters from glass to glass by 0.6 to 1.2 V, depending on the layer, so only the mean of many is a prediction. A state's shares are as our DFT code divides it among the atoms, and another division would give other shares.", "caution": "Some of these results are doubtful; see the notes after them.", "zero_of_the_shifts": "The blank only adds HfO₂ to HfO₂, which should shift nothing, yet its vacuum step lies 0.26 ± 0.05 V from that of the stack with no layer, for an unknown cause. So the zero of these shifts is unsure by about that much, and those from the blank were mostly more negative than the measured ones.", "threshold_shift_of_all_cells_V": {"mean": -0.301, "standard_error": 0.07, "cells": 128, "mean_from_the_stack_with_no_layer": -0.036}, "r2SCAN": {"vacuum_step_hafnia_less_silica_eV": -1.729, "slab_gap_eV": 3.892, "highest_filled_state_shares": {"Si": 0.04, "O": 0.95, "Hf": 0.0, "Dy": 0.01, "Y": 0.0}, "lowest_empty_state_shares": {"Si": 0.0, "O": 0.39, "Hf": 0.6, "Dy": 0.0, "Y": 0.0}, "threshold_shift_V": -0.353, "largest_force_left_eV_per_angstrom": 0.108, "dopants": {"Dy": {"effective_coordination_number": 4.49, "oxygen_bond_angstrom": 2.222, "share_of_its_oxygens_on_Si": 0.79, "share_of_its_oxygens_on_Hf": 0.32}, "Y": {"effective_coordination_number": 5.26, "oxygen_bond_angstrom": 2.254, "share_of_its_oxygens_on_Si": 0.62, "share_of_its_oxygens_on_Hf": 0.5}}, "Si_O_Si_bridges": 34, "oxygens_on_one_Si": 28, "O_O_bonds": 0}, "structure_from_the_learned_potentials": {"cell_angstrom": [10.5, 10.5, 29.0], "elements": "Si Si Si O O Si O Si O O O O O Si O Si O Si O O O Si O O Si O O O O O Si Si Si O Si Si O Si O O O O Si O Si O O O O O Si Si O O O Si Si O O O Si O O Si O O O O O O O O Hf O O O Hf O O O O O O O O O O O Hf Hf O O O O Hf O Hf Hf Hf Hf Hf O O O O Hf O Hf O Hf Hf O O O O Hf O O Hf O Hf Hf Hf O O Hf Hf O Hf Hf O O O O Hf O O O O O O O O O O O O O Dy O O Dy O Y O Dy O O Y Dy Y O O Y", "tags": "10000010011110101010001000001111110011000001101000111111111011110110100012221221221222211111122111212121121212221121112221122111221221211122122111111111111111111111", "positions_angstrom": [[4.688, 7.71, 11.329], [4.351, 6.326, 8.711], [2.448, 8.462, 7.862], [2.838, 4.144, 6.022], [7.627, 9.33, 5.164], [5.653, 1.527, 7.611], [5.019, 0.878, 8.997], [7.677, 0.293, 5.858], [6.146, 0.677, 6.292], [2.84, 0.297, 10.582], [2.543, 0.923, 13.103], [4.106, 6.444, 10.337], [3.832, 7.96, 12.634], [7.079, 5.138, 5.964], [10.016, 0.988, 16.449], [1.261, 4.443, 6.272], [2.666, 4.019, 9.98], [0.442, 7.311, 6.212], [4.766, 9.052, 10.372], [1.574, 8.473, 6.478], [0.241, 3.421, 5.47], [9.214, 2.897, 5.787], [8.507, 6.077, 12.256], [8.537, 1.519, 5.128], [8.112, 7.9, 5.794], [5.745, 7.101, 8.552], [7.882, 7.853, 7.415], [10.353, 6.924, 7.663], [0.248, 3.209, 10.008], [9.717, 8.156, 10.176], [0.206, 7.282, 9.26], [1.859, 0.177, 11.891], [7.226, 6.068, 11.265], [0.642, 5.872, 9.962], [7.291, 6.694, 8.404], [4.309, 4.074, 6.7], [3.907, 7.934, 16.237], [0.228, 9.969, 16.445], [3.362, 9.729, 8.21], [4.557, 2.524, 7.013], [8.149, 4.062, 5.403], [8.451, 0.153, 7.276], [8.473, 1.536, 8.145], [8.291, 10.299, 13.373], [4.004, 10.237, 9.601], [7.405, 5.312, 7.556], [1.487, 8.301, 9.145], [3.285, 7.091, 7.776], [7.002, 2.208, 8.214], [9.685, 7.836, 5.36], [7.594, 6.686, 16.009], [9.959, 2.074, 10.758], [7.917, 6.39, 9.819], [6.248, 7.323, 11.646], [0.368, 0.792, 11.351], [1.06, 6.074, 16.688], [4.13, 2.635, 17.109], [9.007, 1.265, 9.664], [4.566, 3.792, 15.99], [4.376, 4.826, 8.135], [2.322, 4.694, 13.767], [6.421, 4.696, 11.246], [3.476, 1.478, 16.205], [1.214, 4.403, 9.494], [0.984, 4.418, 7.891], [5.378, 2.15, 12.346], [5.55, 2.574, 17.906], [9.368, 2.627, 7.385], [1.511, 9.933, 15.554], [7.318, 6.586, 5.23], [1.026, 5.926, 5.634], [5.529, 4.662, 5.775], [1.48, 6.403, 19.824], [3.829, 6.451, 22.05], [6.316, 1.205, 23.809], [3.829, 9.951, 22.052], [6.316, 2.943, 19.764], [6.358, 6.452, 21.852], [1.111, 6.447, 21.873], [5.278, 4.676, 20.26], [6.315, 4.703, 23.806], [3.516, 1.198, 23.87], [8.44, 3.024, 17.627], [8.756, 8.199, 23.872], [1.07, 4.698, 23.829], [6.316, 8.208, 23.802], [9.085, 2.944, 22.058], [6.936, 8.126, 15.842], [6.59, 10.072, 19.699], [4.269, 8.35, 18.208], [8.274, 6.494, 17.557], [10.379, 4.982, 20.124], [5.184, 6.552, 18.124], [6.358, 9.958, 21.848], [2.367, 6.448, 23.453], [2.552, 1.058, 19.793], [1.851, 2.94, 19.827], [9.374, 5.016, 13.617], [10.203, 1.196, 22.352], [9.305, 1.325, 18.55], [7.608, 9.95, 23.437], [2.539, 5.797, 17.342], [1.112, 9.95, 21.872], [7.669, 4.715, 19.448], [0.262, 6.626, 18.102], [2.367, 2.947, 23.452], [7.7, 8.048, 19.675], [10.2, 4.696, 22.355], [5.213, 8.22, 20.173], [7.608, 6.449, 23.439], [2.367, 9.949, 23.453], [9.085, 9.947, 22.056], [10.477, 8.21, 20.168], [0.429, 9.857, 18.112], [6.36, 2.948, 21.85], [9.25, 8.256, 18.427], [2.515, 4.8, 20.082], [6.525, 1.448, 15.076], [7.608, 2.946, 23.439], [3.516, 8.198, 23.869], [4.947, 4.701, 22.333], [4.295, 5.923, 16.227], [6.43, 6.36, 19.729], [1.113, 2.943, 21.87], [3.831, 2.95, 22.054], [9.431, 4.69, 18.362], [1.447, 9.971, 19.873], [3.165, 5.888, 14.545], [4.946, 8.202, 22.331], [4.948, 1.201, 22.332], [9.518, 8.899, 16.313], [1.072, 8.2, 23.83], [8.754, 4.696, 23.87], [1.268, 9.244, 12.455], [10.201, 8.199, 22.355], [8.227, 10.078, 18.245], [0.206, 4.66, 16.563], [10.413, 0.952, 20.215], [1.072, 1.2, 23.83], [8.758, 1.195, 23.871], [5.314, 1.2, 20.275], [9.086, 6.448, 22.06], [3.514, 4.7, 23.868], [2.539, 8.249, 19.328], [1.018, 7.106, 15.512], [2.072, 3.418, 14.754], [7.748, 1.476, 19.785], [9.133, 2.693, 11.964], [4.533, 3.717, 10.982], [0.286, 2.903, 18.536], [8.77, 6.271, 14.992], [2.478, 8.252, 14.358], [6.384, 5.578, 15.885], [3.962, 2.149, 14.035], [5.441, 9.887, 18.114], [1.278, 2.513, 16.435], [3.419, 4.036, 12.781], [8.221, 3.561, 14.323], [7.41, 1.884, 13.014], [9.668, 9.322, 11.893], [7.702, 10.045, 15.487], [0.856, 5.16, 13.272], [2.871, 3.09, 18.017], [6.917, 3.344, 16.058]]}, "structure_after_r2SCAN": {"cell_angstrom": [10.5, 10.5, 29.0], "elements": "Si Si Si O O Si O Si O O O O O Si O Si O Si O O O Si O O Si O O O O O Si Si Si O Si Si O Si O O O O Si O Si O O O O O Si Si O O O Si Si O O O Si O O Si O O O O O O O O Hf O O O Hf O O O O O O O O O O O Hf Hf O O O O Hf O Hf Hf Hf Hf Hf O O O O Hf O Hf O Hf Hf O O O O Hf O O Hf O Hf Hf Hf O O Hf Hf O Hf Hf O O O O Hf O O O O O O O O O O O O O Dy O O Dy O Y O Dy O O Y Dy Y O O Y", "tags": "10000010011110101010001000001111110011000001101000111111111011110110100012221221221222211111122111212121121212221121112221122111221221211122122111111111111111111111", "positions_angstrom": [[4.687, 7.714, 11.302], [4.351, 6.326, 8.711], [2.448, 8.462, 7.862], [2.838, 4.144, 6.022], [7.627, 9.33, 5.164], [5.653, 1.527, 7.611], [4.997, 0.905, 9.001], [7.677, 0.293, 5.858], [6.146, 0.677, 6.292], [2.758, 0.299, 10.508], [2.618, 0.528, 13.101], [4.075, 6.493, 10.317], [3.838, 7.937, 12.613], [7.079, 5.138, 5.964], [9.623, 0.818, 16.089], [1.261, 4.443, 6.272], [2.658, 4.103, 9.947], [0.442, 7.311, 6.212], [4.77, 9.101, 10.4], [1.574, 8.473, 6.478], [0.241, 3.421, 5.47], [9.214, 2.897, 5.787], [8.46, 5.976, 12.211], [8.537, 1.519, 5.128], [8.112, 7.9, 5.794], [5.745, 7.101, 8.552], [7.882, 7.853, 7.415], [10.353, 6.924, 7.663], [0.298, 3.17, 9.992], [9.65, 8.178, 10.068], [0.195, 7.287, 9.239], [1.809, 0.055, 11.821], [7.179, 6.024, 11.227], [0.582, 5.876, 9.964], [7.291, 6.694, 8.404], [4.309, 4.074, 6.7], [3.799, 7.804, 15.93], [-0.07, 9.859, 16.134], [3.362, 9.729, 8.21], [4.557, 2.524, 7.013], [8.149, 4.062, 5.403], [8.451, 0.153, 7.276], [8.473, 1.536, 8.145], [8.172, 10.225, 13.239], [3.988, 10.252, 9.597], [7.405, 5.312, 7.556], [1.492, 8.288, 9.148], [3.285, 7.091, 7.776], [7.002, 2.208, 8.214], [9.685, 7.836, 5.36], [7.452, 6.494, 15.713], [9.974, 2.084, 10.76], [7.907, 6.355, 9.811], [6.243, 7.309, 11.616], [0.331, 0.792, 11.415], [0.906, 5.988, 16.39], [3.98, 2.514, 16.859], [8.984, 1.29, 9.688], [4.402, 3.639, 15.706], [4.376, 4.826, 8.135], [2.226, 4.438, 13.546], [6.343, 4.672, 11.177], [3.414, 1.269, 16.014], [1.193, 4.429, 9.487], [0.984, 4.418, 7.891], [5.329, 1.963, 12.064], [5.394, 2.492, 17.65], [9.368, 2.627, 7.385], [1.273, 10.04, 15.335], [7.318, 6.586, 5.23], [1.026, 5.926, 5.634], [5.529, 4.662, 5.775], [1.46, 6.286, 19.4], [3.785, 6.324, 21.683], [6.273, 1.078, 23.442], [3.786, 9.824, 21.685], [6.36, 2.833, 19.403], [6.315, 6.325, 21.486], [1.068, 6.32, 21.507], [5.275, 4.542, 19.887], [6.272, 4.576, 23.44], [3.473, 1.07, 23.503], [8.14, 2.869, 17.478], [8.712, 8.072, 23.506], [1.027, 4.571, 23.463], [6.272, 8.081, 23.436], [9.042, 2.817, 21.691], [6.838, 7.932, 15.411], [6.454, 9.953, 19.355], [4.175, 8.228, 17.898], [8.0, 6.388, 17.323], [10.459, 4.664, 19.713], [5.052, 6.413, 17.822], [6.314, 9.831, 21.482], [2.324, 6.322, 23.086], [2.392, 1.019, 19.392], [1.65, 2.922, 19.435], [9.296, 4.685, 13.378], [10.16, 1.069, 21.986], [9.153, 1.146, 18.238], [7.565, 9.822, 23.07], [2.356, 5.824, 17.186], [1.069, 9.822, 21.505], [7.713, 4.636, 19.244], [0.042, 6.477, 17.796], [2.324, 2.82, 23.086], [7.618, 7.944, 19.435], [10.157, 4.569, 21.988], [5.124, 8.127, 19.81], [7.565, 6.322, 23.073], [2.324, 9.822, 23.087], [9.042, 9.82, 21.689], [10.4, 8.089, 19.816], [0.198, 9.828, 17.792], [6.317, 2.82, 21.483], [9.104, 8.105, 18.145], [2.496, 4.698, 19.751], [6.234, 1.34, 14.764], [7.565, 2.819, 23.072], [3.472, 8.072, 23.502], [4.904, 4.574, 21.967], [4.144, 5.782, 15.969], [6.405, 6.222, 19.35], [1.069, 2.816, 21.504], [3.788, 2.823, 21.687], [9.377, 4.473, 18.008], [1.338, 9.912, 19.505], [2.945, 5.674, 14.369], [4.902, 8.075, 21.964], [4.905, 1.074, 21.966], [9.333, 8.701, 16.015], [1.028, 8.073, 23.463], [8.711, 4.569, 23.504], [1.177, 9.1, 12.268], [10.158, 8.072, 21.988], [8.03, 9.919, 17.894], [0.15, 4.536, 16.24], [10.313, 0.846, 19.884], [1.029, 1.073, 23.463], [8.715, 1.068, 23.505], [5.243, 1.085, 19.909], [9.042, 6.321, 21.694], [3.471, 4.573, 23.501], [2.428, 8.187, 18.975], [0.907, 7.093, 15.271], [1.957, 3.107, 14.458], [7.681, 1.261, 19.554], [9.152, 2.79, 11.941], [4.536, 3.596, 10.81], [0.114, 2.677, 18.062], [8.669, 5.89, 14.865], [2.387, 8.282, 14.181], [6.191, 5.431, 15.595], [4.011, 1.948, 13.829], [5.356, 9.743, 17.706], [1.236, 2.035, 16.058], [3.417, 3.84, 12.623], [8.07, 3.316, 14.158], [7.329, 1.73, 12.79], [9.576, 9.198, 11.858], [7.426, 9.928, 15.324], [0.765, 4.878, 13.022], [2.664, 3.027, 17.629], [6.725, 3.223, 15.795]]}, "notes_on_the_results": {"known_limit": "Where our DFT code holds a lanthanide's 4f shell in the core, it uses pslibrary's PAW files with an added f projector. That projector was set by agreement with VASP, so a repeat in VASP isn't wholly independent. "}, "run_times": ["melt and quench of 2 cells with the learned potential PET-MAD, 64 runs (164 atoms): 2,441 to 5,552 s each on 4 vCPUs (AMD EPYC, Intel Xeon).", "r²SCAN relaxation in our DFT code, 128 runs (164 atoms): 108 to 2,228 s each on 16 vCPUs (AMD EPYC, Intel Xeon).", "HSE06 single point in our DFT code, 4 runs (164 atoms): 458 to 1,429 s each on 16 vCPUs (AMD EPYC, Intel Xeon)."]}